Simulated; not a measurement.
{"formula": "Mo9O26", "space_group": "P2/c", "property": "a calculation that gave no result", "of": {"calculation": "the dielectric response"}, "method": {"name": "the dielectric response, for the crystal as relaxed in r²SCAN+U (U = 2.7 eV on Mo)", "program": "dft"}, "notes": ["Perturbation theory here doesn't take r²SCAN+U with spin. So this calculation moves atoms for the vibrations and the Born charges, and takes the electronic permittivity from HSE06, or failing that from PBEsol. It also repeats the whole in PBEsol, for comparison.", "The remaining notes are on the crystal's structure and ground state.", "r²SCAN+U can choose the wrong magnetic order, or give one to a crystal that really has none."], "caution": "The crystal's structure or ground state is in some doubt; see the notes after the results.", "structure": {"cell": {"a": 14.616, "b": 4.058, "c": 16.973, "beta": 95.32}, "sites": [["Mo", "2e", 0, 0.0827, 0.25], ["Mo", "4g", 0.1108, 0.0818, 0.9555], ["Mo", "4g", 0.221, 0.0858, 0.6613], ["Mo", "4g", 0.3345, 0.0872, 0.3671], ["Mo", "4g", 0.4526, 0.0916, 0.5819], ["O", "2a", 0, 0, 0], ["O", "2e", 0, 0.5007, 0.25], ["O", "4g", 0.0598, -0.0028, 0.3539], ["O", "4g", 0.1149, 0.011, 0.7059], ["O", "4g", 0.1146, 0.5007, 0.9578], ["O", "4g", 0.1728, 0.0096, 0.561], ["O", "4g", 0.2282, 0.4945, 0.164], ["O", "4g", 0.234, 0.004, 0.4181], ["O", "4g", 0.2877, 0.0132, 0.2674], ["O", "4g", 0.3396, 0.4925, 0.8711], ["O", "4g", 0.347, 0.0106, 0.623], ["O", "4g", 0.4208, 0.0024, 0.4705], ["O", "4g", 0.4538, 0.4876, 0.0777], ["O", "4g", 0.4604, 0.0111, 0.8359]], "relaxed_in": "r²SCAN+U (U = 2.7 eV on Mo)", "starting_structure": "a calculated one from the Materials Project"}, "ground_state": {"method": "r²SCAN+U", "program": "dft", "energy_above_hull_meV_per_atom": 0, "magnetic_order": "ferrimagnetic", "kind_of_order_is_decided_in_this_method": false}, "notes_on_the_results": {"notes": ["It was stopped before it finished.", "The remaining notes are on the crystal's structure and ground state.", "The magnetic order is undecided, since the lowest states are too close to rank with confidence.", "Where a spin is spread over several atoms, as here, the gap in r²SCAN+U was mostly from a tenth to nearly all of HSE06's in our tests."]}, "run_times": {"this_calculation": ["r²SCAN+U finite-difference Γ-point phonons with their ground state, unfinished (70 atoms, 48 k-points, spin-polarised): 15 h on 16 vCPUs (AMD EPYC)."]}}